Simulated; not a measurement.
{"formula": "PrAg2Ge2", "space_group": "I4/mmm", "property": "plasma frequency and Fermi velocity", "method": {"name": "r²SCAN", "program": "Our DFT code and BoltzTraP2 26.3.1", "known_error": "In our tests on 28 metals, its plasma frequencies missed the measured ones by 13% in the median and were mostly too high, most of all in the magnets Fe and FeSn, at 1.7 and 2.6 times the measured."}, "notes": ["BoltzTraP2 interpolated the bands from 180 irreducible k-points. The sums over the Fermi surface are at 300 K, without spin–orbit coupling. The plasma frequency is Drude's, unscreened. All electrons are taken to have one mean free path λ, which isn't calculated. Correlations that make electrons heavier are left out.", "The remaining notes are on the crystal's structure and ground state.", "Pr is calculated as trivalent, with its 4f electrons held in the core, so their moment and levels are left out. Its PAW file is pslibrary's, regenerated with an added f projector that was set by agreement with VASP."], "values": {"plasma_frequency_eV": 4.33, "rms_fermi_velocity_1e5_m_per_s": 8.28, "resistivity_times_mean_free_path_1e-16_ohm_m2": 22.5, "lowest_plasma_frequency_eV": 3.88, "highest_plasma_frequency_eV": 4.53, "resistivity_times_mean_free_path_along_best_axis_1e-16_ohm_m2": 22.1, "resistivity_times_mean_free_path_along_worst_axis_1e-16_ohm_m2": 23.5}, "structure": {"cell": {"a": 4.312, "c": 11.03}, "sites": [["Pr", "2a", 0, 0, 0], ["Ag", "4d", 0, 0.5, 0.25], ["Ge", "4e", 0, 0, 0.3893]], "relaxed_in": "r²SCAN", "starting_structure": "a calculated one from the Materials Project"}, "ground_state": {"method": "r²SCAN", "program": "our DFT code", "energy_above_hull_meV_per_atom": 0, "magnetic_order_without_4f_moments": "none"}, "notes_on_the_results": {"notes": ["The plasma frequency is 4.53 eV in the ab plane and 3.88 along c, with a root mean square of 4.33. On their own k-mesh, these sums have 0.21 states per eV and atom at the Fermi level.", "The resistivity times λ is 22.1 × 10⁻¹⁶ Ω m² in the ab plane and 23.5 along c, with a harmonic mean of 22.5."]}, "run_times": {"this_property": ["Our DFT code, r²SCAN single point with band energies, 3 runs (5 atoms, 512 k-points): from 8 s (bands at 89 k-points) to 16 s (bands at 320 k-points) on 4 vCPUs (AMD EPYC), summing to 35 s.", "BoltzTraP2, band interpolation and Boltzmann transport, 2 runs (5 atoms, 3 bands): 7 s (89 irreducible k-points) and 7 s (180 irreducible k-points) on 4 vCPUs (AMD EPYC).", "Together these used 3.3 vCPU-minutes."]}}